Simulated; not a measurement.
{"material": "La₀.₅Bi₀.₅AlO₃/LaAl₀.₇₅Sc₀.₂₅O₃ on BiAl₀.₂₅Ga₀.₇₅O₃(001)", "family": "junctions of perovskite oxides", "design": {"substrate": "BiAl0.25Ga0.75O3", "face": "001", "first": "La0.5Bi0.5AlO3", "second": "LaAl0.75Sc0.25O3"}, "junction": "La₀.₅Bi₀.₅AlO₃/LaAl₀.₇₅Sc₀.₂₅O₃ on BiAl₀.₂₅Ga₀.₇₅O₃(001)", "structure": "perovskite", "substrate": "BiAl₀.₂₅Ga₀.₇₅O₃", "face": "(001)", "method": {"program": "dft", "version": "0.2.0 for most permittivities and relaxations of superlattices", "settings": "PAW at 520 eV. Each layer is relaxed in r²SCAN as a strained bulk crystal. Its band edges are those of a dielectric-dependent hybrid, which is PBE0 with its share of exact exchange set once to the inverse of the layer's electronic permittivity in r²SCAN. r²SCAN adds the shifts from a finer k-mesh and from spin–orbit coupling. The potentials at the atoms of an r²SCAN superlattice line up the two layers, whose middles are held while the interfaces relax, and the barriers are the mean of its two interfaces'."}, "check_against_measurements": {"summary": "The barrier for holes was compared with five measured junctions (Schafranek et al., 2011; Treske et al., 2015; Baniecki et al., 2017; Kim et al., 2019; Hoffmann et al., 2026), which are too few for a verdict. Two of the five are photoemission values that their authors think 0.3 and 0.4 eV too small, and two more junctions were left out since laboratories disagree. Its mean error was 0.58 eV in a value, more than the measured values' mean size of 0.34 eV, and 0.43 eV in a change between two junctions, which beats predicting no change (0.73 eV) only through one of the five. Two barriers calculated as 1.1 eV were measured as 0.16 and 0.30 eV, and one calculated as −0.54 eV as 0.15 eV. HSE06, which hadn't been chosen beforehand, did better on the same five, with 0.37 eV in a value and 0.16 eV in a change. The barrier for electrons did worse than predicting no change, with a mean error of 1.2 eV on six junctions, whose values were derived from valence offsets and gaps, or from tunnelling fits that their authors call underestimates (Kim et al., 2017 and 2019; Cho et al., 2021). Alloys and the gaps are unchecked.", "properties": {"barrier for holes": {"bar": "missed, with too few cases, an error in a change of 0.43 eV, against a bar of 0.35 and 0.73 for predicting no change, and an error in a value of 0.58 eV, against a bar of 0.17", "least_change_taken_as_resolved": "0.75 eV"}}, "failed": {"barrier for electrons": "an error in a change of 0.83 eV, against a bar of 0.13 and 0.27 for predicting no change"}}, "warnings": "An alloy is one small ordered cell, the interfaces are undoped, and the atoms don't vibrate. Whether a layer could be grown, or would relax its strain, separate or take another structure, is untested. Each bulk layer keeps a centre of inversion, so a ferroelectric is calculated unpolarised. The superlattice's free planes can polarise. In five junctions with a titanate, barring their moves in the plane changed the r²SCAN line-up by up to 0.05 eV. Relaxed in the DFT code's r²SCAN, eleven alloys' lattice constants lay from 0.1% below to 0.8% above the interpolated ones, so an alloy's strains can be out by that much. Two B cations in equal amounts are in rock-salt order, whose gap may be far from a random alloy's. The layers share an AO plane at one interface and a BO₂ plane at the other, and the barriers are the mean of the two. Those planes leave no charge even where the cations' valences differ, so any electron gas is left out.", "definitions": "The barrier for electrons is the second layer's conduction edge less the first's, and that for holes is the first's valence edge less the second's. Of the four methods, the last is the result, and the only one that the check against measurements speaks of. The substrate only sets the lattice in the plane. Strain is positive under tension, against a lattice that in an alloy is interpolated linearly between calculated ones.", "barriers_from_the_first_layer_into_the_second_eV": {"r²SCAN": {"electrons": 0.27, "holes": 0.101}, "HSE06": {"electrons": 0.358, "holes": 0.246}, "dielectric-dependent hybrid": {"electrons": 0.422, "holes": 0.375}, "that hybrid with spin–orbit coupling": {"electrons": 1.199, "holes": 0.343}}, "calculated_alignment": "straddling (type I)", "layers": [{"material": "La₀.₅Bi₀.₅AlO₃", "is_an_ordered_model_of_an_alloy": true, "strains_along_the_cell_vectors_in_the_plane_percent": [1.77, 1.77], "principal_strains_in_the_plane_percent": [1.77, 1.77], "strain_along_the_growth_percent": -1.39, "mean_bonds_A": {"Al–O": 1.922}, "mean_B_O_B_angles_degrees": {"in the plane": 167.9, "across the plane": 162.0}, "electronic_permittivity_r2scan": 5.08, "share_of_exact_exchange": 0.197, "orbitals_of_the_edges_r2scan": {"valence": {"O 2p": 0.879, "La 5d": 0.007, "La 4f": 0.008, "Bi 6s": 0.089, "Bi 6p": 0.009}, "conduction": {"O 2s": 0.107, "O 2p": 0.152, "Al 3s": 0.012, "Al 3p": 0.008, "La 5d": 0.181, "Bi 6p": 0.538}}, "gap_eV": {"r²SCAN": 4.08, "HSE06": 4.793, "dielectric-dependent hybrid": 5.106, "that hybrid with spin–orbit coupling": 4.344}, "structure_before_relaxing_A": {"symbols": ["O", "O", "O", "O", "O", "O", "O", "O", "O", "O", "O", "O", "Al", "Al", "Al", "Al", "La", "Bi", "La", "Bi"], "cell": [[5.451, 0.0, 0.0], [0.0, 5.451, 0.0], [0.0, 0.0, 7.495511]], "positions": [[1.226475, 1.499025, -0.187376], [3.951975, 1.226475, 0.187376], [1.499025, 4.224525, -0.187376], [4.224525, 3.951975, 0.187376], [0.272567, 0.0, 1.873878], [2.452933, 2.7255, 1.873878], [1.226475, 1.499025, 3.935132], [3.951975, 1.226475, 3.56038], [1.499025, 4.224525, 3.935132], [4.224525, 3.951975, 3.56038], [-0.272567, 0.0, 5.621634], [2.998067, 2.7255, 5.621634], [0.0, 0.0, 0.0], [2.7255, 2.7255, 0.0], [0.0, 0.0, 3.747756], [2.7255, 2.7255, 3.747756], [2.7255, 0.0, 1.873878], [0.0, 2.7255, 1.873878], [2.7255, 0.0, 5.621634], [0.0, 2.7255, 5.621634]]}, "structure_after_relaxing_A": {"symbols": ["O", "O", "O", "O", "O", "O", "O", "O", "O", "O", "O", "O", "Al", "Al", "Al", "Al", "La", "Bi", "La", "Bi"], "cell": [[5.451, 0.0, 0.0], [0.0, 5.451, 0.0], [0.0, 0.0, 7.46937]], "positions": [[1.327739, 1.396664, 7.298523], [4.047178, 1.311575, 0.22322], [1.403822, 4.139425, 7.24615], [4.123261, 4.054336, 0.170847], [0.266145, 0.109371, 1.867343], [2.424416, 2.751851, 1.867343], [1.327739, 1.396664, 3.905532], [4.047178, 1.311575, 3.511465], [1.403822, 4.139425, 3.957906], [4.123261, 4.054336, 3.563838], [5.184855, -0.109371, 5.602028], [3.026584, 2.699149, 5.602028], [-0.0, -0.0, 0.0], [2.7255, 2.7255, 0.0], [-0.0, -0.0, 3.734685], [2.7255, 2.7255, 3.734685], [2.743528, -0.081367, 1.867343], [0.016269, 2.451403, 1.867343], [2.707472, 0.081367, 5.602028], [-0.016269, 2.999597, 5.602028]]}}, {"material": "LaAl₀.₇₅Sc₀.₂₅O₃", "is_an_ordered_model_of_an_alloy": true, "strains_along_the_cell_vectors_in_the_plane_percent": [-0.07, -0.07], "principal_strains_in_the_plane_percent": [-0.07, -0.07], "strain_along_the_growth_percent": 0.33, "mean_bonds_A": {"Al–O": 1.918, "Sc–O": 2.053}, "mean_B_O_B_angles_degrees": {"in the plane": 162.6, "across the plane": 166.2}, "electronic_permittivity_r2scan": 4.49, "share_of_exact_exchange": 0.223, "orbitals_of_the_edges_r2scan": {"valence": {"O 2p": 0.974, "La 5p": 0.014, "La 4f": 0.007}, "conduction": {"O 2s": 0.049, "O 2p": 0.043, "Sc 3d": 0.005, "La 5d": 0.812, "La 4f": 0.089}}, "gap_eV": {"r²SCAN": 4.45, "HSE06": 5.397, "dielectric-dependent hybrid": 5.903, "that hybrid with spin–orbit coupling": 5.886}, "structure_before_relaxing_A": {"symbols": ["O", "O", "O", "O", "O", "O", "O", "O", "O", "O", "O", "O", "Al", "Al", "Al", "Sc", "La", "La", "La", "La"], "cell": [[5.451, 0.0, 0.0], [0.0, 5.451, 0.0], [0.0, 0.0, 7.718396]], "positions": [[1.226475, 1.499025, -0.192948], [3.951975, 1.226475, 0.192948], [1.499025, 4.224525, -0.192948], [4.224525, 3.951975, 0.192948], [0.272566, 0.0, 1.929599], [2.452934, 2.7255, 1.929599], [1.226475, 1.499025, 4.052146], [3.951975, 1.226475, 3.66625], [1.499025, 4.224525, 4.052146], [4.224525, 3.951975, 3.66625], [-0.272566, 0.0, 5.788797], [2.998066, 2.7255, 5.788797], [0.0, 0.0, 0.0], [2.7255, 2.7255, 0.0], [0.0, 0.0, 3.859198], [2.7255, 2.7255, 3.859198], [2.7255, 0.0, 1.929599], [0.0, 2.7255, 1.929599], [2.7255, 0.0, 5.788797], [0.0, 2.7255, 5.788797]]}, "structure_after_relaxing_A": {"symbols": ["O", "O", "O", "O", "O", "O", "O", "O", "O", "O", "O", "O", "Al", "Al", "Al", "Sc", "La", "La", "La", "La"], "cell": [[5.451, 0.0, 0.0], [0.0, 5.451, 0.0], [-0.010345, 0.050557, 7.740636]], "positions": [[1.434794, 1.320554, 7.523528], [4.184024, 1.449398, 0.064072], [1.256632, 4.052159, 7.676564], [4.005861, 4.181003, 0.217107], [0.205131, 0.133578, 1.906208], [2.523544, 2.626353, 1.834503], [1.039992, 1.579795, 4.077345], [3.887959, 1.065347, 3.7937], [1.552696, 4.43621, 3.946936], [4.400663, 3.921762, 3.663291], [5.235524, -0.083021, 5.834428], [2.917111, 2.875204, 5.906133], [-0.0, -0.0, 0.0], [2.7255, 2.7255, 0.0], [-0.005172, 0.025278, 3.870318], [2.720328, 2.750778, 3.870318], [2.719231, 0.00728, 1.892036], [0.008622, 2.706316, 1.872902], [2.721424, 0.043277, 5.8486], [-0.018967, 2.795241, 5.867734]]}}], "superlattice": {"thicknesses_A": {"La₀.₅Bi₀.₅AlO₃": 20.5, "LaAl₀.₇₅Sc₀.₂₅O₃": 25.2}, "atoms_held": [1, 3, 6, 8, 11, 14, 17, 20, 23, 26, 29, 31, 34, 36, 39, 42, 45, 48, 51, 53, 56, 59, 63, 66, 70, 73, 76, 79, 82, 85, 89, 92, 95, 98, 102, 105, 108, 111, 115, 118], "structure_before_relaxing_A": {"symbols": ["O", "O", "O", "O", "O", "O", "O", "O", "O", "O", "O", "O", "O", "O", "O", "O", "O", "O", "O", "O", "O", "O", "O", "O", "O", "O", "O", "O", "O", "O", "O", "O", "O", "Al", "Al", "Al", "Al", "Al", "Al", "Al", "Al", "Al", "Al", "Al", "La", "La", "La", "Bi", "Bi", "Bi", "La", "La", "Bi", "Bi", "Bi", "O", "O", "O", "O", "O", "O", "O", "O", "O", "O", "O", "O", "O", "O", "O", "O", "O", "O", "O", "O", "O", "O", "O", "O", "O", "O", "O", "O", "O", "O", "O", "O", "O", "O", "O", "O", "O", "O", "O", "Al", "Al", "Al", "Al", "Al", "Al", "Al", "Al", "Al", "Al", "Sc", "Sc", "Sc", "La", "La", "La", "La", "La", "La", "La", "La", "La", "La", "La", "La", "La"], "cell": [[5.451, 0.0, 0.0], [0.0, 5.451, 0.0], [-0.033621, 0.16431, 45.697834]], "positions": [[1.294118, 1.560974, 45.526987], [1.327739, 1.396664, 7.298523], [1.327739, 1.396664, 14.767893], [4.047178, 1.311575, 7.69259], [4.047178, 1.311575, 15.16196], [1.370201, 4.303735, 45.474614], [1.403822, 4.139425, 7.24615], [1.403822, 4.139425, 14.71552], [4.123261, 4.054336, 7.640217], [4.123261, 4.054336, 15.109587], [0.266145, 0.109371, 1.867343], [0.266145, 0.109371, 9.336713], [0.266145, 0.109371, 16.806083], [2.424416, 2.751851, 1.867343], [2.424416, 2.751851, 9.336713], [2.424416, 2.751851, 16.806083], [1.327739, 1.396664, 3.905532], [1.327739, 1.396664, 11.374902], [1.327739, 1.396664, 18.844272], [4.047178, 1.311575, 3.511465], [4.047178, 1.311575, 10.980835], [4.047178, 1.311575, 18.450205], [1.403822, 4.139425, 3.957906], [1.403822, 4.139425, 11.427276], [1.403822, 4.139425, 18.896646], [4.123261, 4.054336, 3.563838], [4.123261, 4.054336, 11.033208], [4.123261, 4.054336, 18.502578], [5.184855, 5.341629, 5.602028], [5.184855, 5.341629, 13.071398], [3.026584, 2.699149, 5.602028], [3.026584, 2.699149, 13.071398], [3.026584, 2.699149, 20.540768], [-0.0, -0.0, -0.0], [-0.0, 5.451, 7.46937], [-0.0, 5.451, 14.93874], [2.7255, 2.7255, 7.46937], [2.7255, 2.7255, 14.93874], [-0.0, 5.451, 3.734685], [-0.0, 5.451, 11.204055], [-0.0, 5.451, 18.673425], [2.7255, 2.7255, 3.734685], [2.7255, 2.7255, 11.204055], [2.7255, 2.7255, 18.673425], [2.743528, 5.369633, 1.867343], [2.743528, 5.369633, 9.336713], [2.743528, 5.369633, 16.806083], [0.016269, 2.451403, 1.867343], [0.016269, 2.451403, 9.336713], [0.016269, 2.451403, 16.806083], [2.707472, 0.081367, 5.602028], [2.707472, 0.081367, 13.071398], [5.434731, 2.999597, 5.602028], [5.434731, 2.999597, 13.071398], [5.434731, 2.999597, 20.540768], [1.442553, 1.282636, 22.258819], [1.432208, 1.333193, 29.999455], [1.421863, 1.38375, 37.740091], [4.181438, 1.462037, 22.539999], [4.171093, 1.512594, 30.280635], [4.160748, 1.563151, 38.021271], [4.184024, 1.449398, 0.064072], [1.264391, 4.014241, 22.411855], [1.254046, 4.064798, 30.152491], [1.243701, 4.115355, 37.893127], [4.003275, 4.193642, 22.693034], [3.99293, 4.244199, 30.43367], [3.982585, 4.294756, 38.174306], [4.005861, 4.181003, 0.217107], [0.202545, 0.146217, 24.382135], [0.1922, 0.196774, 32.122771], [0.181855, 0.247331, 39.863407], [2.520958, 2.638992, 24.31043], [2.510613, 2.689549, 32.051066], [2.500268, 2.740106, 39.791702], [1.037406, 1.592434, 26.553272], [1.027061, 1.642991, 34.293908], [1.016716, 1.693548, 42.034544], [3.885373, 1.077986, 26.269627], [3.875028, 1.128543, 34.010263], [3.864683, 1.1791, 41.750899], [1.55011, 4.448849, 26.422863], [1.539765, 4.499406, 34.163499], [1.52942, 4.549963, 41.904135], [4.398077, 3.934401, 26.139218], [4.387732, 3.984958, 33.879854], [4.377387, 4.035515, 41.62049], [5.243283, 5.330061, 20.569719], [5.232938, 5.380618, 28.310355], [5.222593, 5.431175, 36.050991], [5.212248, 5.481732, 43.791627], [2.914525, 2.887843, 28.38206], [2.90418, 2.9384, 36.122696], [2.893835, 2.988957, 43.863332], [-0.002586, 5.463639, 22.475927], [-0.012931, 5.514196, 30.216563], [-0.023276, 5.564753, 37.957199], [2.722914, 2.738139, 22.475927], [2.712569, 2.788696, 30.216563], [2.702224, 2.839253, 37.957199], [2.7255, 2.7255, 0.0], [-0.007758, 5.488917, 26.346245], [-0.018103, 5.539474, 34.086881], [-0.028448, 5.590031, 41.827517], [2.717742, 2.763417, 26.346245], [2.707397, 2.813974, 34.086881], [2.697052, 2.864531, 41.827517], [2.716645, 5.470919, 24.367963], [2.7063, 5.521476, 32.108599], [2.695955, 5.572033, 39.849235], [0.006036, 2.718955, 24.348829], [-0.004309, 2.769512, 32.089465], [-0.014654, 2.820069, 39.830101], [2.729183, 5.456359, 20.583891], [2.718838, 5.506916, 28.324527], [2.708493, 5.557473, 36.065163], [2.698148, 5.60803, 43.805799], [5.429447, 2.80788, 28.343661], [5.419102, 2.858437, 36.084297], [5.408757, 2.908994, 43.824933]]}, "structure_after_relaxing_A": {"symbols": ["O", "O", "O", "O", "O", "O", "O", "O", "O", "O", "O", "O", "O", "O", "O", "O", "O", "O", "O", "O", "O", "O", "O", "O", "O", "O", "O", "O", "O", "O", "O", "O", "O", "Al", "Al", "Al", "Al", "Al", "Al", "Al", "Al", "Al", "Al", "Al", "La", "La", "La", "Bi", "Bi", "Bi", "La", "La", "Bi", "Bi", "Bi", "O", "O", "O", "O", "O", "O", "O", "O", "O", "O", "O", "O", "O", "O", "O", "O", "O", "O", "O", "O", "O", "O", "O", "O", "O", "O", "O", "O", "O", "O", "O", "O", "O", "O", "O", "O", "O", "O", "O", "Al", "Al", "Al", "Al", "Al", "Al", "Al", "Al", "Al", "Al", "Sc", "Sc", "Sc", "La", "La", "La", "La", "La", "La", "La", "La", "La", "La", "La", "La", "La"], "cell": [[5.451, 0.0, 0.0], [0.0, 5.451, 0.0], [-0.033621, 0.16431, 45.697834]], "positions": [[1.398403, 1.459374, 45.506172], [1.327739, 1.396664, 7.298523], [1.297087, 1.421974, 14.787681], [4.047178, 1.311575, 7.69259], [4.008735, 1.275069, 15.144277], [1.28455, 4.211096, 45.517174], [1.403822, 4.139425, 7.24615], [1.416936, 4.153359, 14.73373], [4.123261, 4.054336, 7.640217], [4.137706, 4.032707, 15.114581], [0.253598, 0.129418, 1.863977], [0.266145, 0.109371, 9.336713], [0.247848, 0.119156, 16.824458], [2.446431, 2.712481, 1.872179], [2.424416, 2.751851, 9.336713], [2.425654, 2.742803, 16.821706], [1.29374, 1.431668, 3.912809], [1.327739, 1.396664, 11.374902], [1.236135, 1.484226, 18.849094], [4.026481, 1.290666, 3.5223], [4.047178, 1.311575, 10.980835], [3.955206, 1.224369, 18.5303], [1.43227, 4.169081, 3.938117], [1.403822, 4.139425, 11.427276], [1.470613, 4.208412, 18.88797], [4.149703, 4.02977, 3.566529], [4.123261, 4.054336, 11.033208], [4.206723, 3.967429, 18.526032], [5.187356, 5.340133, 5.60116], [5.184855, 5.341629, 13.071398], [3.02727, 2.70157, 5.602335], [3.026584, 2.699149, 13.071398], [2.995269, 2.75074, 20.56831], [0.009369, -0.043736, -0.033044], [0.0, 5.451, 7.46937], [-0.013279, 5.453135, 14.945274], [2.7255, 2.7255, 7.46937], [2.744447, 2.716255, 14.940271], [-0.001974, 5.444878, 3.732525], [0.0, 5.451, 11.204055], [-0.004792, 5.457311, 18.700785], [2.727951, 2.731906, 3.734627], [2.7255, 2.7255, 11.204055], [2.72994, 2.718259, 18.701665], [2.737867, 5.391932, 1.835122], [2.743528, 5.369633, 9.336713], [2.759378, 5.348116, 16.821103], [0.021708, 2.444604, 1.910018], [0.016269, 2.451403, 9.336713], [0.097752, 2.450185, 16.819228], [2.704407, 0.086595, 5.598319], [2.707472, 0.081367, 13.071398], [5.425006, 2.997328, 5.604053], [5.434731, 2.999597, 13.071398], [5.403624, 3.004666, 20.523782], [1.45941, 1.260698, 22.304186], [1.432208, 1.333193, 29.999455], [1.420683, 1.383567, 37.747587], [4.15098, 1.428933, 22.608019], [4.171093, 1.512594, 30.280635], [4.156238, 1.557476, 38.040561], [4.176509, 1.439586, 0.178132], [1.26377, 4.006861, 22.292321], [1.254046, 4.064798, 30.152491], [1.242999, 4.113857, 37.871418], [4.003323, 4.179163, 22.633868], [3.99293, 4.244199, 30.43367], [3.983621, 4.291845, 38.168116], [4.00712, 4.182693, 0.145637], [0.224277, 0.067621, 24.365964], [0.1922, 0.196774, 32.122771], [0.202544, 0.208651, 39.862119], [2.493225, 2.727714, 24.286805], [2.510613, 2.689549, 32.051066], [2.485242, 2.776367, 39.792223], [1.037535, 1.589748, 26.516479], [1.027061, 1.642991, 34.293908], [1.016402, 1.693955, 42.011689], [3.891414, 1.078252, 26.217569], [3.875028, 1.128543, 34.010263], [3.868745, 1.181908, 41.682946], [1.554391, 4.449841, 26.457507], [1.539765, 4.499406, 34.163499], [1.518785, 4.540007, 41.960307], [4.405575, 3.925345, 26.141591], [4.387732, 3.984958, 33.879854], [4.374433, 4.038869, 41.647606], [5.214397, 5.317187, 20.573872], [5.222462, 5.398, 28.304718], [5.222593, 5.431175, 36.050991], [5.181091, 5.569214, 43.785807], [2.919163, 2.8705, 28.374729], [2.90418, 2.9384, 36.122696], [2.93601, 2.8766, 43.867152], [-0.005537, 5.500038, 22.48025], [-0.012931, 5.514196, 30.216563], [-0.021719, 5.5573, 37.956129], [2.722334, 2.724126, 22.43148], [2.712569, 2.788696, 30.216563], [2.697628, 2.843114, 37.957296], [2.723541, 2.735111, 0.018249], [-0.003611, 5.480818, 26.336575], [-0.018103, 5.539474, 34.086881], [-0.031366, 5.593986, 41.821743], [2.715816, 2.765652, 26.33029], [2.707397, 2.813974, 34.086881], [2.70052, 2.860371, 41.829635], [2.721709, 5.459009, 24.359048], [2.7063, 5.521476, 32.108599], [2.691154, 5.567163, 39.838781], [0.001672, 2.725068, 24.312822], [-0.004309, 2.769512, 32.089465], [-0.020768, 2.816219, 39.838644], [2.712504, 5.51416, 20.608932], [2.72306, 5.509601, 28.324521], [2.708493, 5.557473, 36.065163], [2.695597, 5.619871, 43.793688], [5.434506, 2.806461, 28.32934], [5.419102, 2.858437, 36.084297], [5.417436, 2.901682, 43.834687]]}}, "run_times": ["r²SCAN relaxation of a strained layer in the DFT code, 4 runs (20 atoms): 48 to 110 s each on 16 vCPUs (Intel Xeon).", "r²SCAN bands and permittivity of a strained layer in the DFT code, 2 runs (20 atoms): 50 to 78 s each on 16 vCPUs (AMD EPYC).", "r²SCAN, HSE06, dielectric-dependent hybrid and spin–orbit levels of a strained layer in the DFT code, 2 runs (20 atoms): 188 to 231 s each on 16 vCPUs (Intel Xeon).", "r²SCAN relaxation of the superlattice (120 atoms): 191 s on 16 vCPUs (Intel Xeon)."]}